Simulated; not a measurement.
{"formula": "RbAuF4", "space_group": "I4/mcm", "property": "Bader charges", "method": {"name": "r²SCAN, with Bader's analysis of the density", "program": "our DFT code", "known_error": "In our tests on over 100 crystals, our DFT code's and VASP's mean charges of an element differed by 0.01 e in the median, and by about 0.3 e at most, in perchlorates, where our DFT code's match a calculation with all the electrons."}, "notes": ["A Bader charge is not an oxidation state: in a salt it's usually smaller, and in an alloy it also counts how the atoms share the space.", "Our own script averages the atoms' charges, and gives any maximum of the density on a bond between two like atoms of a non-metal or metalloid to those atoms.", "The values leave out spin–orbit coupling.", "The remaining notes are on the crystal's structure and ground state.", "In our tests on compounds of Rh, Ir, Pd, Pt or Au with oxygen or a halogen, the gap in r²SCAN was typically 30 to 50% narrower than HSE06's, which may itself be too wide.", "With spin–orbit coupling a gap in r²SCAN is usually too narrow, so it needn't be nearer the real one than the gap without."], "structure": {"cell": {"a": 6.169, "c": 11.95}, "sites": [["Rb", "4a", 0, 0, 0.25], ["Au", "4d", 0, 0.5, 0], ["F", "16l", 0.1577, 0.6577, 0.1135]], "relaxed_in": "r²SCAN", "starting_structure": "a measured one from the Crystallography Open Database"}, "values": {"mean_charges_e": {"Rb": 0.93, "Au": 1.54, "F": -0.62}, "mean_basin_volumes_Å3": {"Rb": 25.4, "Au": 19.0, "F": 16.4}}, "ground_state": {"method": "r²SCAN", "program": "our DFT code", "energy_above_hull_meV_per_atom": 0, "magnetic_order": "none"}, "notes_on_the_results": {"notes": ["The basins leave out 3% of the cell, where the density is under 0.001 electrons per bohr³."]}, "run_times": {"this_property": ["Our DFT code, r²SCAN single point with Bader charges (12 atoms, 200 k-points): 13 s on 4 vCPUs (AMD EPYC)."]}}